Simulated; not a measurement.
{"formula": "SrCuScSe2S", "space_group": "Cmcm", "property": "point defect", "of": {"defect": "S vacancy"}, "method": {"name": "HSE06 supercell at one k-point, with the atoms held where r²SCAN left them after a search in PBEsol, and corrected for its size", "program": "VASP 6.6.1, with our DFT code for the band gap and the permittivities, and pydefect 0.10.1 for the correction", "known_error": "Seven anion vacancies' levels were 0.5 eV from measured ones on average."}, "notes": ["Charges from +2 to 0 were calculated, in a supercell of 60 atoms whose images lie 9.9 Å apart. There, at one mean-value k-point, away from Γ, VASP relaxed six defect structures with PBEsol, and then, with r²SCAN, the best at each charge that the defect held. A relaxation stops, often at its first step in the second functional, once it is predicted to gain under 4 meV more in the first or 8 meV in the second, and that gain is counted. One that runs out of steps may have up to 50 meV left. The size correction (after Kumagai and Oba) uses a static permittivity of 14 to 21 by axis.", "The remaining notes are on the crystal's structure and ground state.", "r²SCAN puts Cu's and Ag's filled d levels too high, so such a compound's gap is typically 0.6 to 1.1 eV too narrow, and can close."], "caution": "Some of these results are doubtful; see the notes after them.", "values": {"host_band_gap_eV": 1.62, "stable_charges": [2, 0], "further_charges_may_be_stable": true, "transition_levels": [{"charges": "+2/0", "above_valence_band_eV": 0.67, "below_conduction_band_eV": 0.95}]}, "structure": {"cell": {"a": 3.935, "b": 13.292, "c": 9.914}, "sites": [["Sr", "4c", 0, 0.2606, 0.25], ["Cu", "4c", 0, 0.5253, 0.25], ["Sc", "4a", 0, 0, 0], ["Se", "8f", 0, 0.3635, 0.5564], ["S", "4c", 0, 0.9319, 0.25]], "relaxed_in": "r²SCAN", "starting_structure": "a calculated one from the Open Quantum Materials Database"}, "ground_state": {"method": "r²SCAN", "program": "our DFT code", "energy_above_hull_meV_per_atom": 0, "magnetic_order": "none"}, "notes_on_the_results": {"notes": ["VASP then ran HSE06 on three of the defect's structures and on the perfect cell, with the atoms held. Those are the states that were stable in r²SCAN or might become so, and the hybrid hasn't tested any other charge. The valence-band top is the perfect cell's highest level, moved by r²SCAN's step from its k-point to the true top, and the gap of 1.6 eV is HSE06's by our DFT code.", "As the Fermi level rises through the gap, the defect's charge goes from +2 to 0. (+2/0) lies 0.67 eV above the valence-band top and 0.95 eV below the conduction-band bottom. It takes more than one electron at once (negative U), and there the charge +1 lies 0.13 eV higher. No negative state was found to be stable in the gap.", "Counting from the valence-band top, the study from r²SCAN's energies, in the same gap, has (+2/0) at 0.63 eV.", "At a charge of +2, its 2 nearest Cu (at first 2.33 Å away) move about 0.45 Å outwards, and its 2 nearest Sc (at first 2.64 Å away) move about 0.2 Å outwards. At a charge of 0, its 2 nearest Cu (at first 2.33 Å away) move about 0.6 Å inwards, and its 2 nearest Sc (at first 2.64 Å away) move about 0.1 Å outwards.", "No run was made at a negative charge, since the search stops where PBEsol shows no level of the defect's own for more electrons, so such a state isn't ruled out."]}, "run_times": {"this_property": ["Our DFT code, r²SCAN single point (12 atoms, 48 k-points): 14 s on 4 vCPUs (Intel Xeon).", "Our DFT code, HSE06 single point with band energies (12 atoms, 81 k-points, bands at 1 k-point): 94 s on 16 vCPUs (AMD EPYC).", "Our DFT code, r²SCAN single point with band energies (12 atoms, 96 k-points, bands at 4 k-points): 33 s on 4 vCPUs (Intel Xeon).", "Our DFT code, r²SCAN DFPT Γ-point phonons, permittivity and Born charges with their ground state (12 atoms, 96 k-points, further k-points of its own for the field's response): 53 s on 16 vCPUs (AMD EPYC).", "pydefect, finite-size charge corrections, 8 runs: 2 to 3 s each on 4 vCPUs, summing to 18 s.", "Its runs, timed or not, include those on the perfect crystal, and the semilocal search for the defect's structures."]}}